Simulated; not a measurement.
{"formula": "ZrAl2", "space_group": "P6_3/mmc", "property": "relaxed structure and ground state", "method": {"name": "PBE+D3", "program": "dft", "in_general": "The crystal is relaxed with density functional theory in a plane-wave PAW code, using PBE+D3, with spin. That is PBE, a GGA functional, with the D3(BJ) correction for dispersion forces. DFT starts from a learned potential's guess (PET-MAD or PET-OMat) where that lies near the starting structure, and from the starting structure too where the guess goes far. A few collinear magnetic orders are tried wherever a moment survives, and the relaxation keeps the starting symmetry unless such an order lowers it. All this is at 0 K, for perfectly ordered crystals, without zero-point energy, spin–orbit coupling or a Hubbard U."}, "structure": {"cell": {"a": 5.236, "c": 8.655}, "sites": [["Zr", "4f", "1/3", "2/3", 0.0646], ["Al", "2a", 0, 0, 0], ["Al", "6h", 0.8292, 0.6584, 0.25]], "relaxed_in": "PBE+D3", "starting_structure": "a calculated one from the Materials Project", "before_relaxation": {"space_group": "P6_3/mmc", "cell": {"a": 5.276, "c": 8.739}, "sites": [["Zr", "4f", "1/3", "2/3", 0.0651], ["Al", "2a", 0, 0, 0], ["Al", "6h", 0.8293, 0.6586, 0.25]]}}, "values": {"volume_Å3_per_atom": 17.13, "density_g_per_cm3": 4.69, "formation_energy_eV_per_atom": -0.564, "band_gap_eV": 0.0, "magnetic_order": "none"}, "notes_on_the_results": {"notes": ["Relaxed ZrAl₂: space group P6_3/mmc, 12 atoms in the primitive cell, 17.13 Å³ per atom, 4.69 g/cm³", "Neighbours: Zr has 12 Al (9 at 3.07 and 3 at 3.10 Å) and 4 Zr (1 at 3.21 and 3 at 3.22 Å). Al1 has 6 Al at 2.66 Å and 6 Zr at 3.07 Å [icosahedron]. Al2 has 6 Al (2 at 2.55, 2 at 2.66 and 2 at 2.68 Å) and 6 Zr (4 at 3.07 and 2 at 3.10 Å) [icosahedron].", "Formation energy: −0.564 eV per atom, from hcp Zr (space group P6_3/mmc) and fcc Al (space group Fm-3m).", "Magnetism: no moments. No lower state came from starting with parallel spins.", "Band gap (PBE+D3): none, so it is a metal. The density of states at the Fermi level, averaged over about 0.1 eV, is 0.36 per eV per atom."]}, "run_times": {"this_calculation": ["PBE+D3 single point, 5 runs (12 atoms): from 6 s (196 k-points, light settings) to 11 s (600 k-points) on 4 vCPUs (Intel Xeon), summing to 43 s.", "PBE+D3 relaxation (12 atoms, 245 k-points, 5 steps): 11 s on 4 vCPUs (Intel Xeon).", "PBE+D3 single point with band energies (12 atoms, 320 k-points, bands at 125 k-points): 16 s on 4 vCPUs (Intel Xeon).", "s-dftd3, D3 dispersion energies at several volumes (12 atoms): 1 s on 4 vCPUs (AMD EPYC).", "Together these used 4.7 vCPU-minutes."]}}